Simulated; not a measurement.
{"formula": "Tl3ScSe3", "space_group": "P2_1/m", "property": "Bader charges", "method": {"name": "r²SCAN+rVV10, with Bader's analysis of the density", "program": "our DFT code", "known_error": "In our tests on over 100 crystals, our DFT code's and VASP's mean charges of an element differed by 0.01 e in the median, and by about 0.3 e at most, in perchlorates, where our DFT code's match a calculation with all the electrons."}, "notes": ["Sites are numbered by element in the order of the structure's list, and are given only where an element's atoms differ by 0.05 e or more.", "A Bader charge is not an oxidation state: in a salt it's usually smaller, and in an alloy it also counts how the atoms share the space.", "Our own script averages the atoms' charges, and gives any maximum of the density on a bond between two like atoms of a non-metal or metalloid to those atoms.", "The values leave out spin–orbit coupling.", "The remaining notes are on the crystal's structure and ground state.", "Without spin–orbit coupling, a narrow gap in r²SCAN+rVV10 of a compound of Sb, Te, Hg or Tl can be too wide as well as too narrow.", "With spin–orbit coupling a gap in r²SCAN+rVV10 is usually too narrow, so it needn't be nearer the real one than the gap without."], "values": {"mean_charges_e": {"Tl": 0.48, "Sc": 1.8, "Se": -1.08}, "charges_of_unlike_sites_e": {"Tl1": 0.52, "Tl2": 0.44, "Tl3": 0.48, "Se1": -1.08, "Se2": -0.98, "Se3": -1.18}, "mean_basin_volumes_Å3": {"Tl": 33.1, "Sc": 10.9, "Se": 30.7}}, "structure": {"cell": {"a": 8.65, "b": 4.009, "c": 11.694, "beta": 93.85}, "sites": [["Tl", "2e", 0.109, 0.25, 0.3487], ["Tl", "2e", 0.1594, 0.25, 0.8617], ["Tl", "2e", 0.6674, 0.25, 0.8821], ["Sc", "2e", 0.6113, 0.25, 0.3842], ["Se", "2e", 0.1733, 0.25, 0.6049], ["Se", "2e", 0.5875, 0.25, 0.1519], ["Se", "2e", 0.6032, 0.25, 0.6148]], "relaxed_in": "r²SCAN+rVV10", "starting_structure": "a calculated one from the Alexandria database"}, "ground_state": {"method": "r²SCAN+rVV10", "program": "our DFT code", "energy_above_hull_meV_per_atom": 5, "magnetic_order": "none"}, "run_times": {"this_property": ["Our DFT code, r²SCAN+rVV10 single point with Bader charges (14 atoms, 100 k-points): 11 s on 16 vCPUs (AMD EPYC)."]}}